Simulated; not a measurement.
{"formula": "BaSr5Ag6", "space_group": "Cmmm", "property": "relaxed structure and formation energy", "method": {"name": "r²SCAN", "program": "dft", "known_error": "On alloys and other crystals with few anions or none in our tests, it missed measured formation enthalpies by 0.05 eV per atom and volumes by 1.5% on average. Its competing phases and elements may have used any of our builds. Put on one zero, their energies agreed within 0.13 meV per atom in nine of ten, but about one magnetic run in fifty ended in another state."}, "notes": ["A learned potential took the relaxation's first steps, and DFT finished it. No distortion of lower symmetry was looked for, except any that an order of spins or orbitals brings, so the crystal may be unstable against one.", "The hull is built from a list of measured and predicted phases of these elements, in the same method. Most of those were relaxed by a learned potential and then loosely by DFT, which in a few left the potential's cell as it was.", "In our tests the cohesive energies of 22 transition metals missed by 0.4 eV per atom on average, and a compound carries its elements' errors in proportion.", "The states at the Fermi level are averaged over about 0.1 eV.", "A label such as Sr1 counts that element's sites, in the structure's order.", "The formation energy is relative to bcc Ba, fcc Sr (ferromagnetic in r²SCAN, unlike the real metal; the moments lower that metal by about 8 meV per Sr atom) and fcc Ag.", "Our list of phases has no other structure of this formula, so none was compared."], "structure": {"cell": {"a": 5.575, "b": 16.707, "c": 7.814}, "sites": [["Ba", "2a", 0, 0, 0], ["Sr", "2d", 0, 0, 0.5], ["Sr", "4i", 0, 0.3326, 0], ["Sr", "4j", 0, 0.3333, 0.5], ["Ag", "4l", 0, 0.5, 0.2607], ["Ag", "8n", 0, 0.1704, 0.256]], "relaxed_in": "r²SCAN", "before_relaxation": {"source": "a calculated one from the Alexandria database", "space_group": "Cmmm", "cell": {"a": 5.603, "b": 16.744, "c": 7.972}, "sites": [["Ba", "2a", 0, 0, 0], ["Sr", "2d", 0, 0, 0.5], ["Sr", "4i", 0, 0.3326, 0], ["Sr", "4j", 0, 0.3334, 0.5], ["Ag", "4l", 0, 0.5, 0.2625], ["Ag", "8n", 0, 0.1704, 0.255]]}}, "values": {"formation_energy_eV_per_atom": -0.226, "energy_above_hull_meV_per_atom": 59, "cohesive_energy_eV_per_atom": 2.58, "band_gap_eV": 0.0, "states_at_fermi_level_per_eV_per_atom": 0.83, "unenhanced_sommerfeld_coefficient_mJ_per_K2_per_mol_of_atoms": 1.95, "density_g_per_cm3": 5.58, "volume_Å3_per_atom": 30.33, "magnetic_order": "none", "dimensions_of_bonding": 3, "is_polar": false, "nearest_neighbours_Å": {"Sr–Ag": 3.32, "Ba–Ag": 3.45}, "neighbours": {"Ba": "8 Ag (4 at 3.45 and 4 at 3.48 Å) and 6 Sr (2 at 3.91 and 4 at 3.95 Å)", "Sr1": "8 Ag (4 at 3.36 and 4 at 3.43 Å), 2 Ba at 3.91 Å and 4 Sr at 3.94 Å", "Sr2": "8 Ag (2 at 3.37, 4 at 3.43 and 2 at 3.46 Å), 4 Sr (2 at 3.91 and 2 at 3.92 Å) and 2 Ba at 3.95 Å", "Sr3": "8 Ag (2 at 3.32, 2 at 3.35 and 4 at 3.38 Å) and 6 Sr (2 at 3.91 and 4 at 3.94 Å)", "Ag1": "6 Sr (2 at 3.35, 2 at 3.36 and 2 at 3.46 Å), 2 Ba at 3.45 Å and 1 Ag at 3.74 Å", "Ag2": "7 Sr at 3.32 to 3.43 Å and 1 Ba at 3.48 Å"}, "lowest_mixture_of_other_formulas": [{"formula": "SrAg", "space_group": "Pnma", "share_of_atoms": 0.833, "formation_energy_eV_per_atom": -0.289, "structure_is_from": "the Materials Project"}, {"formula": "BaAg", "space_group": "Pnma", "share_of_atoms": 0.167, "formation_energy_eV_per_atom": -0.267, "structure_is_from": "the Materials Project"}], "energy_above_that_mixture_meV_per_atom": 59}, "notes_on_the_results": {"notes": ["No lower state came from starting with parallel spins."]}, "run_times": {"relaxation_and_ground_state": ["The learned potential PET-MAD, first guess at the structure, which DFT may not use (12 atoms): 17 s on 4 vCPUs (AMD EPYC).", "r²SCAN single point, 2 runs (12 atoms): 12 s (120 k-points, light settings) and 27 s (24 k-points, spin-polarised) on 4 vCPUs.", "r²SCAN single point, 3 runs (12 atoms): from 9 s (120 k-points, spin-polarised, light settings) to 14 s (270 k-points) on 16 vCPUs (AMD EPYC), summing to 34 s.", "r²SCAN relaxation (12 atoms, 120 k-points, 4 steps): 10 s on 16 vCPUs (AMD EPYC).", "r²SCAN single point with band energies (12 atoms, 144 k-points, bands at 124 k-points): 21 s on 16 vCPUs (AMD EPYC).", "Together these used 21 vCPU-minutes."]}}